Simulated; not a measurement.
{"formula": "PrNi", "space_group": "Cmcm", "property": "relaxed structure and ground state", "method": {"name": "MS2", "program": "VASP 6.6.1", "in_general": "The crystal is relaxed with density functional theory in VASP, a plane-wave PAW code, using MS2, a meta-GGA functional, with spin. DFT starts from a learned potential's guess (PET-MAD or PET-OMat) where that lies near the starting structure, and from the starting structure too where the guess goes far. A few collinear magnetic orders are tried wherever a moment survives, and the relaxation keeps the starting symmetry unless such an order lowers it. All this is at 0 K, for perfectly ordered crystals, without zero-point energy, spin–orbit coupling, a Hubbard U or long-range dispersion forces. VASP gives the energies, forces and stresses, and our own optimiser moves the atoms and the cell, with the stress corrected for the finite cutoff. In our tests, runs on one structure settled in states up to 0.17 eV per atom apart, and volumes were up to 8% too small.", "caveats": ["Holding 4f in the core can leave false steps in formation energy against La and Lu, which keep it in the valence. We haven't measured them in MS2. A frozen 4f shell overstates the lanthanides' contraction. In our r²SCAN tests against measured cells, insulators' volumes were typically 2% too large with Pr or Nd and 1 to 2% too small with Dy to Tm, against 0.5% too large with Y, La or Lu.", "Our PAW files hold the 4f electrons of Pr in the core, as those of a trivalent ion, so its 4f moments and levels are left out unless a method treats that shell by name."]}, "notes": ["Pr is calculated as trivalent, with its 4f electrons held in the core, so their moment and levels are left out.", "Holding 4f in the core can leave false steps in formation energy against La and Lu, which keep it in the valence. We haven't measured them in MS2. A frozen 4f shell overstates the lanthanides' contraction. In our r²SCAN tests against measured cells, insulators' volumes were typically 2% too large with Pr or Nd and 1 to 2% too small with Dy to Tm, against 0.5% too large with Y, La or Lu."], "structure": {"cell": {"a": 3.802, "b": 10.538, "c": 4.258}, "sites": [["Pr", "4c", 0, 0.1376, 0.25], ["Ni", "4c", 0, 0.4308, 0.25]], "relaxed_in": "MS2", "starting_structure": "a measured one from the Crystallography Open Database", "before_relaxation": {"space_group": "Cmcm", "cell": {"a": 3.831, "b": 10.543, "c": 4.369}, "sites": [["Pr", "4c", 0, 0.1382, 0.25], ["Ni", "4c", 0, 0.4276, 0.25]]}}, "values": {"volume_Å3_per_atom": 21.33, "density_g_per_cm3": 7.77, "formation_energy_eV_per_atom": -0.194, "band_gap_eV": 0.0, "magnetic_order_without_4f_moments": "none"}, "measured": ["Measured at an unlisted temperature: a = 3.831 Å, b = 10.543 Å and c = 4.369 Å (Physical Review B 68, 134452, 2003; COD 1534001). The relaxed volume is 3.3% smaller. In the measured cell, the relaxed fractional coordinates put every atom within 0.04 Å of its measured place."], "notes_on_the_results": {"notes": ["Relaxed PrNi: space group Cmcm, 4 atoms in the primitive cell, 21.33 Å³ per atom, 7.77 g/cm³", "Neighbours: Pr has 7 Ni (2 at 2.89, 4 at 2.94 and 1 at 3.09 Å) and 8 Pr (2 at 3.60, 4 at 3.71 and 2 at 3.80 Å). Ni has 2 Ni at 2.58 Å (111° apart) and 7 Pr (2 at 2.89, 4 at 2.94 and 1 at 3.09 Å).", "Formation energy: −0.194 eV per atom, from double hcp Pr (space group P6_3/mmc) and ferromagnetic fcc Ni (space group Fm-3m).", "Magnetism: no moments. No lower state came from starting with parallel or opposed spins. Pr's 4f moment is left out, since its 4f electrons are held in the core.", "Band gap (MS2): none, so it is a metal. The density of states at the Fermi level, averaged over about 0.1 eV, is 0.78 per eV per atom."]}, "run_times": {"this_calculation": ["VASP, MS2 single point, 9 runs (light settings): from 3.8 min (4 atoms, 288 k-points) to 72 min (8 atoms, 144 k-points, spin-polarised) on 4 vCPUs (AMD EPYC), summing to 2.8 h.", "VASP, MS2 single point, 2 runs (8 atoms, 144 k-points, spin-polarised, light settings): 9.1 to 9.6 min each on 16 vCPUs.", "The learned potential PET-OMat, finite-difference Hessian to precondition DFT's relaxation, 2 runs (4 atoms): 8 to 10 s each on 4 vCPUs (AMD EPYC).", "VASP, MS2 relaxation, 2 runs (4 atoms, 5 steps): 8.1 min (216 k-points) and 26 min (1,350 k-points) on 16 vCPUs (AMD EPYC).", "VASP, MS2 single point with band energies (4 atoms, 480 k-points, bands at 238 k-points): 12 min on 16 vCPUs (AMD EPYC).", "Together these used 28 vCPU-hours."]}}